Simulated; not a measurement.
{"formula": "HfTi2Mo", "space_group": "P4/mmm", "property": "Bader charges", "method": {"name": "r²SCAN, with Bader's analysis of the density", "program": "our DFT code", "known_error": "In our tests on over 100 crystals, our DFT code's and VASP's mean charges of an element differed by 0.01 e in the median, and by about 0.3 e at most, in perchlorates, where our DFT code's match a calculation with all the electrons."}, "notes": ["A Bader charge is not an oxidation state: in a salt it's usually smaller, and in an alloy it also counts how the atoms share the space.", "Our own script averages the atoms' charges, and gives any maximum of the density on a bond between two like atoms of a non-metal or metalloid to those atoms.", "Electrons between the atoms, as in an electride, count as an atom's unless the density has a maximum there.", "The values leave out spin–orbit coupling."], "structure": {"cell": {"a": 3.235, "c": 6.799}, "sites": [["Hf", "1a", 0, 0, 0], ["Ti", "2h", 0.5, 0.5, 0.2894], ["Mo", "1b", 0, 0, 0.5]], "relaxed_in": "r²SCAN", "starting_structure": "a calculated one from the Alexandria database"}, "values": {"mean_charges_e": {"Hf": -0.1, "Ti": 0.8, "Mo": -1.5}, "mean_basin_volumes_Å3": {"Hf": 23.0, "Ti": 12.6, "Mo": 23.0}}, "ground_state": {"method": "r²SCAN", "program": "our DFT code", "energy_above_hull_meV_per_atom": 71, "magnetic_order": "none"}, "notes_on_the_results": {"notes": ["The remaining notes are on the crystal's structure and ground state.", "Another structure of this formula, one from Alexandria in space group Immm, lies 51 meV per atom below the crystal."]}, "run_times": {"this_property": ["Our DFT code, r²SCAN single point with Bader charges (4 atoms, 3,072 k-points): 25 s on 4 vCPUs (Intel Xeon)."]}}